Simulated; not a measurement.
{"formula": "CdP2", "space_group": "P4_32_12", "property": "point defect", "of": {"defect": "Si on P's site", "site": ["P", "8b", 0.1925, 0.7147, 0.4348]}, "method": {"name": "HSE06 supercell at one k-point, with the atoms held where r²SCAN left them after a search in PBEsol, and corrected for its size", "program": "VASP 6.6.1, with our DFT code for the band gap and the permittivities, and pydefect 0.10.1 for the correction", "known_error": "Only two deep acceptors' levels were checked, which were 0.06 and 0.13 eV deeper than measured."}, "notes": ["Only the nearest neighbours are listed, so longer bonds may be left out.", "The remaining notes are on the crystal's structure and ground state.", "The gap in r²SCAN is typically 20 to 30% too narrow, by our tests."], "values": {"host_band_gap_eV": 2.14, "stable_charges": [1, 0, -1], "transition_levels": [{"charges": "+1/0", "above_valence_band_eV": 0.17, "below_conduction_band_eV": 1.97}, {"charges": "0/-1", "above_valence_band_eV": 0.71, "below_conduction_band_eV": 1.43}]}, "structure": {"cell": {"a": 5.317, "c": 19.838}, "sites": [["Cd", "8b", 0.1264, 0.3477, 0.2016], ["P", "8b", 0.0202, 0.0231, 0.626], ["P", "8b", 0.1925, 0.7147, 0.4348]], "relaxed_in": "r²SCAN", "starting_structure": "a calculated one from the Materials Project"}, "ground_state": {"method": "r²SCAN", "program": "our DFT code", "energy_above_hull_meV_per_atom": 0, "magnetic_order": "none"}, "notes_on_the_results": {"notes": ["Charges from +1 to −1 were calculated, in a supercell of 96 atoms whose images lie 10.6 Å apart. There, at one mean-value k-point, away from Γ, VASP relaxed seven defect structures with PBEsol, and then, with r²SCAN, the best at each charge that the defect held. A relaxation stops, often at its first step in the second functional, once it is predicted to gain under 4 meV more in the first or 8 meV in the second, and that gain is counted. One that runs out of steps may have up to 50 meV left. The size correction (after Kumagai and Oba) uses a static permittivity of 10.4 to 10.8 by axis. Of two sites it is on the one that is lowest at a charge of −1, by 0.07 eV in PBEsol. Its other charges were started only there, and on another site its levels may differ.", "VASP then ran HSE06 on three of the defect's structures and on the perfect cell, with the atoms held. Those are the states that were stable in r²SCAN or might become so, and the hybrid hasn't tested any other charge. The valence-band top is the perfect cell's highest level, moved by r²SCAN's step from its k-point to the true top, and the gap of 2.1 eV is HSE06's by our DFT code.", "As the Fermi level rises through the gap, the defect's charge goes from +1 to 0, then −1. (+1/0) lies 0.17 eV above the valence-band top and 1.97 eV below the conduction-band bottom. (0/−1) lies 0.71 eV above the valence-band top and 1.43 eV below the conduction-band bottom.", "Counting from the valence-band top, the study from r²SCAN's energies, in the same gap, has (+1/0) at 0.27 eV; (0/−1) at 0.74 eV.", "At a charge of −1, it has 2 P at 2.24 Å and 2 Cd at 2.51 to 2.55 Å, where P had 2 P at 2.17 to 2.22 Å and 2 Cd at 2.55 to 2.60 Å. At a charge of 0, with one unpaired electron and 31% of the atoms' spin on one Si, it has 2 P at 2.23 Å and 2 Cd at 2.60 Å, where P had 2 P at 2.17 to 2.22 Å and 2 Cd at 2.55 to 2.60 Å. At a charge of +1, it has 2 P at 2.22 Å and 2 Cd at 2.61 to 2.75 Å, where P had 2 P at 2.17 to 2.22 Å and 2 Cd at 2.55 to 2.60 Å."]}, "run_times": {"this_property": ["Our DFT code, r²SCAN single point (24 atoms, 18 k-points): 18 s on 4 vCPUs (AMD EPYC).", "Our DFT code, HSE06 single point with band energies (24 atoms, 18 k-points, bands at 4 k-points): 2.9 min on 16 vCPUs (AMD EPYC).", "Our DFT code, r²SCAN single point with band energies (24 atoms, 36 k-points, bands at 4 k-points): 22 s on 4 vCPUs (AMD EPYC).", "Our DFT code, r²SCAN DFPT Γ-point phonons, permittivity and Born charges with their ground state (24 atoms, 32 k-points, further k-points of its own for the field's response): 2.2 min on 16 vCPUs (AMD EPYC).", "pydefect, finite-size charge corrections, 9 runs: 2 to 4 s each on 4 vCPUs (AMD EPYC), summing to 29 s.", "Its runs, timed or not, include those on the perfect crystal, and the semilocal search for the defect's structures."]}}